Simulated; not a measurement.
{"series": "H on the dangling bonds in a stack of Al₂O₃ on As-terminated GaAs(001)", "what_changes": "the site", "about": "These values are gathered from the members' own records, and the series may have further members that aren't given here. A pair of members is compared in the methods that have both. The methods disagree on it if two put it in opposite orders, each by more than any stated margin, and it's otherwise too close to tell if one is within that margin. Signs are counted likewise. A percentage is null where the mean size is within the margin. Agreement between methods doesn't show that they're right.", "quantities": [{"quantity": "the binding energy against the free atoms or radicals, in eV, with the Fermi level at mid-gap in GaAs", "methods_and_checks": ["Plane-wave PAW DFT, with waves that fade out about a cutoff of 510 eV and end at 561, the one k-point (¼, ¼, ¼) and 0.01 eV of Gaussian smearing. The meta-GGA r²SCAN and the screened hybrid HSE06 each relaxed all the atoms, at a fixed lattice. The learned potential PET-MAD proposed the forms. Each defect is in its lowest held charge, and a group such as OH is whole unless a note says otherwise. A layer's band edges are calculated apart, in the same functional on a k-mesh, and lined up by the potential at its inner atoms. They are the bulk material's, and lack a thin layer's confinement, though a monolayer's are those of the lone sheet. A crystal's have r²SCAN's shift from spin–orbit coupling, which nothing else has, and a glass's lie in the tails of its bands. Against 10 measured activation energies of H₂'s reaction with dangling bonds and of the H's loss, with zero-point terms, HSE06 was 0.35 eV off on average (16% of their size). That missed our marks, but beat predicting no change between like cases. The others' mean misses were: HISS 0.36 eV (17%), r²SCAN 0.39 eV (18%). At the Si and Ge of a channel, its barriers counted from H₂ in the gas were on average 0.33 eV too low (21%), and its energies to free an H atom 0.48 eV too high (18%). Some of the measured barriers count from H₂ dissolved in the oxide, which could move that first error by 0.1 eV (6%) either way. Those are all in Si, SiGe, SiC or SiO₂, and no other material's, passivant's or step's energy was checked. r²SCAN's anharmonic X–H stretches were on average 2.6% from 12 measured ones, some of them on free surfaces. That failed our check, as it did no better between like cases than predicting no change. Against 10 measured levels of dangling bonds at Si and SiC under SiO₂, HSE06 was 0.58 eV off on average (28% of the gap). That failed our check, as it did no better between like cases than predicting no change. On Si its +1/0 levels were on average 0.31 eV too low (28%), and its 0/−1 levels 0.13 eV too high (12%). On SiC those of a C adatom over a second-layer C, which may not be the measured centre, were 2.01 eV too high (62%). Against 46 measured levels of main-group defects in bulk crystals, placed in the middle of such stacks' channels, HSE06 gave a value for 43, and was 0.13 eV off on average (7% of the gap). That missed our marks, but beat predicting no change between like cases. Against 24 measured levels of transition metals placed likewise, HSE06 was 0.18 eV off on average (13% of the gap). That passed our check. Against 9 measured levels in insulators, which are less surely assigned, HSE06 gave a value for 7, and was 0.54 eV off on average (8% of the insulator's calculated gap), mostly too low. That missed our marks, but beat predicting no change between like cases. Against 36 measured valence offsets at insulators, HSE06 was 0.73 eV off on average (36% of their size), mostly too low. That missed our marks, but beat predicting no change between like cases. HSE06's isotropic hyperfine couplings were a median of 22% from 9 measured ones. That missed our marks, but beat predicting no change between like cases. For Al₂O₃ on As-terminated GaAs(001), the HSE06 barrier for holes from GaAs into amorphous Al₂O₃, as a mean over its interfaces, is 1.01 eV (36%) over the median of 3 laboratories' measurements, which span 0.7 eV. For Al₂O₃ on As-terminated GaAs(001), the HSE06 barrier for electrons from the valence edge of GaAs into amorphous Al₂O₃, as a mean over its interfaces, is 1.87 eV (54%) under the median of 2 laboratories' measurements. On Al₂O₃ on As-terminated GaAs(001): Its faces' As was allowed to bond to the film's metal but not to O, which sets a large dipole. Eight As atoms there are threefold. In HSE06 the film's bands, and probably its defects' levels with them, lie 1.0 eV lower against the channel than on a cation-terminated (001) face, and the barrier for electrons is 0.4 eV in place of 1.4. Measured barriers are nearer the latter."], "members": [{"member": "a dangling bond on As, backed by two Ga and one Al, at H107, 1.0 Å into the GaAs from interface 2, the lower As-terminated (001) face of GaAs under Al₂O₃", "note": "At mid-gap HSE06 has the charge +1 when bare, and 0 with the passivant. With the passivant: In r²SCAN charge +1 lies 0.49 eV lower, by its relaxation alone, once the defect has moved to a site nearby, which isn't counted here. With the passivant: In r²SCAN charge 0 lies 0.20 eV lower, by its relaxation alone, once the clean stack itself has rebonded, which r²SCAN's values leave out and the other functionals' include. So its levels and U with that charge don't compare with theirs.", "HSE06": 1.82, "HISS": 1.9, "r²SCAN": 2.03}, {"member": "a dangling bond on As, backed by two Ga and one As, at H105, 0.8 Å into the GaAs from interface 1, the upper As-terminated (001) face of GaAs under Al₂O₃", "note": "At mid-gap HSE06 has the charge −1 when bare, and 0 with the passivant. ", "HSE06": 1.89, "HISS": 1.93, "r²SCAN": 1.89}, {"member": "a dangling bond on As, backed by two Ga and one As, at H108, 1.2 Å into the GaAs from interface 2, the lower As-terminated (001) face of GaAs under Al₂O₃", "note": "At mid-gap HSE06 has the charge −1 when bare, and 0 with the passivant.", "HSE06": 1.79, "HISS": 1.84, "r²SCAN": 1.83}, {"member": "a dangling bond on As, backed by two Ga, at H106, 0.7 Å into the GaAs from interface 1, the upper As-terminated (001) face of GaAs under Al₂O₃", "note": "At mid-gap HSE06 has the charge +1 when bare, and 0 with the passivant.", "HSE06": 2.41, "HISS": 2.52, "r²SCAN": 2.57}], "agreement": {"margin": 0.05, "all methods": {"on_each_member's_sign": {"agree": 4, "disagree": 0}, "on_each_pair's_order": {"agree": 4, "disagree": 1, "too_close_to_tell": 1}}, "HISS against HSE06": {"on_each_member's_sign": {"agree": 4, "disagree": 0}, "on_each_pair's_order": {"agree": 4, "disagree": 0, "too_close_to_tell": 2}, "mean_difference": 0.07, "mean_absolute_difference_as_percent_of_the_mean_size": 3.5, "mean_absolute_difference_in_changes_between_members_as_percent_of_their_mean_size": 12.4}, "r²SCAN against HSE06": {"on_each_member's_sign": {"agree": 4, "disagree": 0}, "on_each_pair's_order": {"agree": 4, "disagree": 1, "too_close_to_tell": 1}, "mean_difference": 0.102, "mean_absolute_difference_as_percent_of_the_mean_size": 5.2, "mean_absolute_difference_in_changes_between_members_as_percent_of_their_mean_size": 38.9}}}, {"quantity": "the energy that passivation takes up, in eV, with atoms exchanged with their elements and the Fermi level at mid-gap in GaAs", "methods_and_checks": ["Plane-wave PAW DFT, with waves that fade out about a cutoff of 510 eV and end at 561, the one k-point (¼, ¼, ¼) and 0.01 eV of Gaussian smearing. The meta-GGA r²SCAN and the screened hybrid HSE06 each relaxed all the atoms, at a fixed lattice. The learned potential PET-MAD proposed the forms. Each defect is in its lowest held charge, and a group such as OH is whole unless a note says otherwise. A layer's band edges are calculated apart, in the same functional on a k-mesh, and lined up by the potential at its inner atoms. They are the bulk material's, and lack a thin layer's confinement, though a monolayer's are those of the lone sheet. A crystal's have r²SCAN's shift from spin–orbit coupling, which nothing else has, and a glass's lie in the tails of its bands. Against 10 measured activation energies of H₂'s reaction with dangling bonds and of the H's loss, with zero-point terms, HSE06 was 0.35 eV off on average (16% of their size). That missed our marks, but beat predicting no change between like cases. The others' mean misses were: HISS 0.36 eV (17%), r²SCAN 0.39 eV (18%). At the Si and Ge of a channel, its barriers counted from H₂ in the gas were on average 0.33 eV too low (21%), and its energies to free an H atom 0.48 eV too high (18%). Some of the measured barriers count from H₂ dissolved in the oxide, which could move that first error by 0.1 eV (6%) either way. Those are all in Si, SiGe, SiC or SiO₂, and no other material's, passivant's or step's energy was checked. r²SCAN's anharmonic X–H stretches were on average 2.6% from 12 measured ones, some of them on free surfaces. That failed our check, as it did no better between like cases than predicting no change. Against 10 measured levels of dangling bonds at Si and SiC under SiO₂, HSE06 was 0.58 eV off on average (28% of the gap). That failed our check, as it did no better between like cases than predicting no change. On Si its +1/0 levels were on average 0.31 eV too low (28%), and its 0/−1 levels 0.13 eV too high (12%). On SiC those of a C adatom over a second-layer C, which may not be the measured centre, were 2.01 eV too high (62%). Against 46 measured levels of main-group defects in bulk crystals, placed in the middle of such stacks' channels, HSE06 gave a value for 43, and was 0.13 eV off on average (7% of the gap). That missed our marks, but beat predicting no change between like cases. Against 24 measured levels of transition metals placed likewise, HSE06 was 0.18 eV off on average (13% of the gap). That passed our check. Against 9 measured levels in insulators, which are less surely assigned, HSE06 gave a value for 7, and was 0.54 eV off on average (8% of the insulator's calculated gap), mostly too low. That missed our marks, but beat predicting no change between like cases. Against 36 measured valence offsets at insulators, HSE06 was 0.73 eV off on average (36% of their size), mostly too low. That missed our marks, but beat predicting no change between like cases. HSE06's isotropic hyperfine couplings were a median of 22% from 9 measured ones. That missed our marks, but beat predicting no change between like cases. For Al₂O₃ on As-terminated GaAs(001), the HSE06 barrier for holes from GaAs into amorphous Al₂O₃, as a mean over its interfaces, is 1.01 eV (36%) over the median of 3 laboratories' measurements, which span 0.7 eV. For Al₂O₃ on As-terminated GaAs(001), the HSE06 barrier for electrons from the valence edge of GaAs into amorphous Al₂O₃, as a mean over its interfaces, is 1.87 eV (54%) under the median of 2 laboratories' measurements. On Al₂O₃ on As-terminated GaAs(001): Its faces' As was allowed to bond to the film's metal but not to O, which sets a large dipole. Eight As atoms there are threefold. In HSE06 the film's bands, and probably its defects' levels with them, lie 1.0 eV lower against the channel than on a cation-terminated (001) face, and the barrier for electrons is 0.4 eV in place of 1.4. Measured barriers are nearer the latter."], "members": [{"member": "a dangling bond on As, backed by two Ga and one Al, at H107, 1.0 Å into the GaAs from interface 2, the lower As-terminated (001) face of GaAs under Al₂O₃", "note": "At mid-gap HSE06 has the charge +1 when bare, and 0 with the passivant. With the passivant: In r²SCAN charge +1 lies 0.49 eV lower, by its relaxation alone, once the defect has moved to a site nearby, which isn't counted here. With the passivant: In r²SCAN charge 0 lies 0.20 eV lower, by its relaxation alone, once the clean stack itself has rebonded, which r²SCAN's values leave out and the other functionals' include. So its levels and U with that charge don't compare with theirs.", "HSE06": 0.44, "HISS": 0.36, "r²SCAN": 0.3}, {"member": "a dangling bond on As, backed by two Ga and one As, at H105, 0.8 Å into the GaAs from interface 1, the upper As-terminated (001) face of GaAs under Al₂O₃", "note": "At mid-gap HSE06 has the charge −1 when bare, and 0 with the passivant. ", "HSE06": 0.37, "HISS": 0.33, "r²SCAN": 0.44}, {"member": "a dangling bond on As, backed by two Ga and one As, at H108, 1.2 Å into the GaAs from interface 2, the lower As-terminated (001) face of GaAs under Al₂O₃", "note": "At mid-gap HSE06 has the charge −1 when bare, and 0 with the passivant.", "HSE06": 0.48, "HISS": 0.42, "r²SCAN": 0.5}, {"member": "a dangling bond on As, backed by two Ga, at H106, 0.7 Å into the GaAs from interface 1, the upper As-terminated (001) face of GaAs under Al₂O₃", "note": "At mid-gap HSE06 has the charge +1 when bare, and 0 with the passivant.", "HSE06": -0.15, "HISS": -0.25, "r²SCAN": -0.23}], "agreement": {"margin": 0.05, "all methods": {"on_each_member's_sign": {"agree": 4, "disagree": 0}, "on_each_pair's_order": {"agree": 4, "disagree": 1, "too_close_to_tell": 1}}, "HISS against HSE06": {"on_each_member's_sign": {"agree": 4, "disagree": 0}, "on_each_pair's_order": {"agree": 4, "disagree": 0, "too_close_to_tell": 2}, "mean_difference": -0.07, "mean_absolute_difference_as_percent_of_the_mean_size": 19.4, "mean_absolute_difference_in_changes_between_members_as_percent_of_their_mean_size": 10.2}, "r²SCAN against HSE06": {"on_each_member's_sign": {"agree": 4, "disagree": 0}, "on_each_pair's_order": {"agree": 4, "disagree": 1, "too_close_to_tell": 1}, "mean_difference": -0.0325, "mean_absolute_difference_as_percent_of_the_mean_size": 21.5, "mean_absolute_difference_in_changes_between_members_as_percent_of_their_mean_size": 37.2}}}]}